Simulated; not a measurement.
{"formula": "LaIrPdGe2", "space_group": "P4/nmm", "property": "band gap", "method": {"name": "HSE06, without phonons or spin–orbit coupling", "program": "dft", "known_error": "In our tests HSE06 closed several narrow gaps, of up to 0.3 eV, and an optical one of 0.75 eV. A zero can also be false where the real crystal has a lower symmetry."}, "structure": {"origin_choice": 2, "cell": {"a": 4.267, "c": 10.424}, "sites": [["La", "2c", 0.25, 0.25, 0.252], ["Ir", "2a", 0.75, 0.25, 0], ["Pd", "2c", 0.25, 0.25, 0.6328], ["Ge", "2b", 0.75, 0.25, 0.5], ["Ge", "2c", 0.25, 0.25, 0.8747]], "relaxed_in": "r²SCAN", "starting_structure": "a guess, made by putting other elements into a known structure and scaling its cell"}, "values": {"band_gap_eV": 0.0, "band_gap_with_spin_orbit_eV": null}, "ground_state": {"method": "r²SCAN", "program": "dft", "energy_above_hull_meV_per_atom": 9, "band_gap_eV": 0.0, "band_gap_with_spin_orbit_eV": 0.0, "magnetic_order": "none"}, "notes_on_the_results": {"notes": ["HSE06 with spin–orbit coupling wasn't run, since so plain a metal would have no gap with it either.", "The remaining notes are on the crystal's structure and ground state.", "The crystal lies 9 meV per atom above another structure of this formula, one from OQMD in space group P4/nmm too but with its atoms arranged differently."]}, "run_times": {"this_property": ["HSE06 single point with band energies (10 atoms, 147 k-points, bands at 10 k-points): 41 s on 16 vCPUs (AMD EPYC)."]}}